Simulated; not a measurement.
{"formula": "Al4TiO8", "space_group": "C2/m", "property": "point defect", "of": {"defect": "O vacancy", "site": ["O", "4i", 0.3564, 0, 0.5435]}, "method": {"name": "HSE06 supercell at one k-point, with the atoms held where r²SCAN left them after a search in PBEsol, and corrected for its size", "program": "VASP 6.6.1, with our DFT code for the band gap and the permittivities, and pydefect 0.10.1 for the correction", "known_error": "Seven anion vacancies' levels were 0.5 eV from measured ones on average."}, "notes": ["Only the nearest neighbours are listed, so longer bonds may be left out.", "In such a compound of Ti, HSE06's gap may be too wide as well as too narrow, and the levels' depths err with it.", "The remaining notes are on the crystal's structure and ground state.", "The gap in r²SCAN is typically 20 to 30% too narrow, by our tests."], "caution": "Some of these results are doubtful; see the notes after them.", "structure": {"cell": {"a": 11.724, "b": 2.935, "c": 9.248, "beta": 123.82}, "sites": [["Al", "4i", 0.238, 0, 0.6323], ["Al", "4i", 0.4631, 0, 0.2892], ["Ti", "2a", 0, 0, 0], ["O", "4i", 0.1047, 0, 0.6846], ["O", "4i", 0.1702, 0, 0.2259], ["O", "4i", 0.3564, 0, 0.5435], ["O", "4i", 0.439, 0, 0.0834]], "relaxed_in": "r²SCAN", "starting_structure": "a calculated one, made by putting other elements into a structure from the Materials Project or the Crystallography Open Database and relaxing it with the learned potential PET-OMat"}, "values": {"host_band_gap_eV": 4.17, "stable_charges": [2, 1, 0], "further_charges_may_be_stable": true, "transition_levels": [{"charges": "+2/+1", "above_valence_band_eV": 3.53, "below_conduction_band_eV": 0.64}, {"charges": "+1/0", "above_valence_band_eV": null, "below_conduction_band_eV": null}]}, "ground_state": {"method": "r²SCAN", "program": "our DFT code", "energy_above_hull_meV_per_atom": 21, "magnetic_order": "none"}, "notes_on_the_results": {"notes": ["Charges from +2 to 0 were calculated, in a supercell of 104 atoms whose images lie 11.0 Å apart. There, at one mean-value k-point, away from Γ, VASP relaxed ten defect structures with PBEsol, and then, with r²SCAN, the best at each charge that the defect held. A relaxation stops, often at its first step in the second functional, once it is predicted to gain under 4 meV more in the first or 8 meV in the second, and that gain is counted. One that runs out of steps may have up to 50 meV left. The size correction (after Kumagai and Oba) uses a static permittivity of 8 to 43 by axis. Of three sites it is on the one that is lowest at a charge of +2, by 0.14 and 0.92 eV in PBEsol. Its other charges were started only there, and on another site its levels may differ. Of the four sites that O has, only three were calculated.", "VASP then ran HSE06 on two of the defect's structures and on the perfect cell, with the atoms held. Those are the states that were stable in r²SCAN or might become so, and the hybrid hasn't tested any other charge. The valence-band top is the perfect cell's highest level, moved by r²SCAN's step from its k-point to the true top, and the gap of 4.2 eV is HSE06's by our DFT code.", "As the Fermi level rises through the gap, the defect's charge goes from +2 to +1, then 0. (+2/+1) lies 3.53 eV above the valence-band top and 0.64 eV below the conduction-band bottom. (+1/0) isn't settled: at a charge of 0, a further electron may well be held like the one before it, but this method can't show by how much. It isn't known whether the defect can turn negative.", "Counting from the valence-band top, the study from r²SCAN's energies, in the same gap, has (+2/+1) at 3.20 eV; (+1/0) not settled. That study's energy at a charge of +1 isn't plain r²SCAN's, whose self-interaction tends to spread a carrier. The trapped electron's energy is taken from its orbital, as calculated in the same structure without that carrier.", "At a charge of +2, one Al atom nearby moves 1.2 Å away from the site, and then has 4 O at 1.76 to 1.87 Å. At a charge of +1, with one unpaired electron and 88% of the atoms' spin on two Ti, one Al atom nearby moves 1.2 Å away from the site, and then has 4 O at 1.73 to 1.86 Å.", "With self-interaction taken out, the study in r²SCAN traps an electron 0.98 eV from the conduction-band bottom, at a charge of +1. Methods can differ by half an eV or more on such a carrier, even on one structure."]}, "run_times": {"this_property": ["Our DFT code, r²SCAN single point (13 atoms, 80 k-points): 6 s on 4 vCPUs (Intel Xeon 6975P-C).", "Our DFT code, HSE06 single point with band energies (13 atoms, 108 k-points, bands at 3 k-points): 63 s on 16 vCPUs (AMD EPYC).", "Our DFT code, r²SCAN single point with band energies (13 atoms, 144 k-points, bands at 4 k-points): 9 s on 4 vCPUs (AMD EPYC).", "Our DFT code, r²SCAN DFPT Γ-point phonons, permittivity and Born charges with their ground state (13 atoms, 108 k-points, further k-points of its own for the field's response): 40 s on 4 vCPUs (Intel Xeon 6975P-C).", "pydefect, finite-size charge corrections, 16 runs: 2 to 5 s each on 4 vCPUs, summing to 46 s.", "Its runs, timed or not, include those on the perfect crystal, and the semilocal search for the defect's structures."]}}